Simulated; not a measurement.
{"series": "Mo(cyclo[C(CHCH3)CHCHCHCHCH])* → Mo* + cyclo[C(CHCH3)CHCHCHCHCH]*, on the clean faces of conductors", "what_changes": "the face", "about": "These values are gathered from the members' own records, and the series may have further members that aren't given here. A pair of members is compared in the methods that have both. The methods disagree on it if two put it in opposite orders, each by more than any stated margin, and it's otherwise too close to tell if one is within that margin. Signs are counted likewise. A percentage is null where the mean size is within the margin. Agreement between methods doesn't show that they're right.", "quantities": [{"quantity": "the reaction's energy, in eV", "methods_and_checks": ["Plane-wave PAW DFT. rev-vdW-DF2 made the structures and vibrations, from starts that learned potentials proposed, and r²SCAN+rVV10, optB88-vdW and RPBE are single points on those structures. optB88-vdW is close kin to rev-vdW-DF2, so their agreement shows little, and RPBE has no dispersion, so it binds large fragments too weakly. A star marks what is adsorbed. Each fragment is alone in its cell on a clean face, where a film that grows is crowded and rough. Energies are electronic, with no zero-point energy unless they say so. Against 9 binding energies of H, O and small molecules on Ru, Rh and Ir, derived from measurements, the mean absolute error was 0.33 eV (29% of the mean size) in rev-vdW-DF2, 0.49 (43%) in r²SCAN+rVV10, 0.33 (29%) in optB88-vdW and 0.29 (25%) in RPBE. In rev-vdW-DF2, all of them were too strong. RPBE's error is mostly that of NH₃ and two alkanes, which it binds too weakly or not at all. In rev-vdW-DF2, 7 differences between them of over 0.2 eV (0.61 on average) were 25% off, and 100% had the right sign. So rev-vdW-DF2 missed our pass mark (0.2 eV and 25%, with differences under 50% off and 85% right in sign). Trends between faces are barely tested. No measured case had a halogen, a precursor or a large ligand, or was on Mo or a compound. In all 26 whole reactions that were checked against tabulated enthalpies (of metal halides, carbonyls and RuO₄), all four methods put the way from the gaseous precursor to the film too far uphill, by a mean 1.6 to 1.9 eV a molecule (47% to 57% of the mean size). Their spread doesn't show this error, and how it's shared among the steps is unknown."], "members": [{"member": "Mo(110)", "note": "Mo(cyclo[C(CHCH3)CHCHCHCHCH])* has a ring that lies on the slab, and holds its Mo by only one carbon, so it's well on the way to splitting.", "rev-vdW-DF2": -0.16, "r²SCAN+rVV10": -0.16, "RPBE": -0.3}, {"member": "Mo(111)", "rev-vdW-DF2": 0.23, "optB88-vdW": 0.25, "RPBE": 0.63}, {"member": "Mo(321)", "rev-vdW-DF2": -0.19, "r²SCAN+rVV10": -0.25, "optB88-vdW": -0.11, "RPBE": 0.05}]}, {"quantity": "the barrier, as the rise from the reactants to the highest of them, the top and the products, in eV", "methods_and_checks": ["Plane-wave PAW DFT. rev-vdW-DF2 made the structures and vibrations, from starts that learned potentials proposed, and r²SCAN+rVV10, optB88-vdW and RPBE are single points on those structures. optB88-vdW is close kin to rev-vdW-DF2, so their agreement shows little, and RPBE has no dispersion, so it binds large fragments too weakly. A star marks what is adsorbed. Each fragment is alone in its cell on a clean face, where a film that grows is crowded and rough. Energies are electronic, with no zero-point energy unless they say so. Against 15 barriers of small molecules on Ru, Rh, Ir and NiAl, derived from measurements (three are those of functionals that match molecular beams, one of them RPBE), the mean absolute error was 0.41 eV (46% of the mean size) in rev-vdW-DF2, 0.50 (55%) in r²SCAN+rVV10, 0.35 (39%) in optB88-vdW and 0.16 (18%) in RPBE. On average rev-vdW-DF2 put the 7 from the gas 0.56 eV (77%) too low, the 5 splittings on the surface 0.29 eV (31%) too low and the 3 recombinations 0.28 eV (22%) too high. In rev-vdW-DF2, 29 differences between them of over 0.2 eV (0.87 on average) were 58% off, and 86% had the right sign. So rev-vdW-DF2 missed our pass mark (0.2 eV and 25%, with differences under 50% off and 85% right in sign). RPBE met it. Trends between faces are barely tested. No measured case had a halogen, a precursor or a large ligand, or was on Mo or a silicide. In all 26 whole reactions that were checked against tabulated enthalpies (of metal halides, carbonyls and RuO₄), all four methods put the way from the gaseous precursor to the film too far uphill, by a mean 1.6 to 1.9 eV a molecule (47% to 57% of the mean size). Their spread doesn't show this error, and how it's shared among the steps is unknown."], "members": [{"member": "Mo(110)", "note": "Mo(cyclo[C(CHCH3)CHCHCHCHCH])* has a ring that lies on the slab, and holds its Mo by only one carbon, so it's well on the way to splitting. ", "rev-vdW-DF2": 0.58, "r²SCAN+rVV10": 0.63, "optB88-vdW": 0.49, "RPBE": 0.49}, {"member": "Mo(111)", "note": "On the lowest proposed path DFT found no saddle, and its products relaxed straight back to the reactants. The path may rise further, so the barrier is a lower bound for it. ", "rev-vdW-DF2": 1.14, "r²SCAN+rVV10": 1.13, "optB88-vdW": 1.24, "RPBE": 1.66}, {"member": "Mo(321)", "note": "On the lowest proposed path DFT found no saddle, and its start relaxed straight to the products.", "r²SCAN+rVV10": 0.2, "optB88-vdW": 0.29, "RPBE": 0.45}]}]}